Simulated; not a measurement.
{"formula": "La2AgZn3Ga4", "space_group": "P-4m2", "property": "orbital make-up of the electronic states", "method": {"name": "r²SCAN, with Löwdin's projections of the states", "program": "our DFT code", "known_error": "In our tests on 61 crystals, our DFT code and VASP agreed within 0.05 eV on a centre and 1 point on a share nine times in ten, but another choice of orbitals often changes a share by 10 to 60% of itself, and typically moves a centre by 0.1 eV, or by 0.3 for an early metal's d and 0.7 for a metal's p."}, "notes": ["Our DFT code projects the states on free atoms' orbitals, made orthogonal by Löwdin's method, and our own script averages over energy, so counts and shares are approximate.", "A shell's centre is the mean energy of the middle 80% of its filled states, over all its element's atoms, and its marks are the means around their 10% and 90% points. Its count includes its share of the bonds, so a formally empty shell has one too.", "In our tests against measurement (in arXiv:1505.05245 and arXiv:2007.11150), r²SCAN put the d states of Zn and Cd 1.6 to 3.2 eV too high.", "Energies are from the Fermi level, and states are counted down to −12 eV, or −17 for La 5d, Zn 3d, Ga 4s and Ga 4p. A shell may have gaps between its marks, so its centre is a mean and needn't be a level. Weight in a distant band can pull a mark far out, and the centre too.", "Densities of states are of both spins, and are converged to about 5%, except beside narrow peaks and in dips. Those at the Fermi level are averaged over about 0.1 eV, so beside a steep edge they take in its tail.", "The rest of the states lies in shells that aren't named, such as most elements' outer s, or in no orbital, as between the atoms. Most metals' empty p shells aren't projected on, so their neighbours' counts and shares take in part of that weight.", "The d shell of La is wide enough to take in part of the neighbours' states, so its weight in the filled states and at the Fermi level can be too high.", "The f shell of La is empty in the free atom, so its count is mixed in from other states, and its weight in the filled states and at the Fermi level depends much on the projection."], "structure": {"cell": {"a": 4.341, "c": 10.567}, "sites": [["La", "2g", 0, 0.5, 0.2547], ["Ag", "1a", 0, 0, 0], ["Zn", "1b", 0.5, 0.5, 0], ["Zn", "2g", 0, 0.5, 0.631], ["Ga", "1c", 0.5, 0.5, 0.5], ["Ga", "1d", 0, 0, 0.5], ["Ga", "2g", 0, 0.5, 0.865]], "relaxed_in": "r²SCAN", "starting_structure": "a calculated one from the Alexandria database"}, "values": {"filled_shells": {"La 5d": {"electrons_per_atom": 2.3, "centre_eV": -2.18, "lower_mark_eV": -6.8, "upper_mark_eV": -0.3}, "La 4f": {"electrons_per_atom": 0.2, "centre_eV": -1.55, "lower_mark_eV": -5.1, "upper_mark_eV": -0.2}, "Ag 4d": {"electrons_per_atom": 9.7, "centre_eV": -5.18, "lower_mark_eV": -6.0, "upper_mark_eV": -4.2}, "Zn 3d": {"electrons_per_atom": 9.9, "centre_eV": -7.49, "lower_mark_eV": -7.9, "upper_mark_eV": -7.0}, "Ga 4s": {"electrons_per_atom": 1.3, "centre_eV": -6.35, "lower_mark_eV": -8.8, "upper_mark_eV": -2.3}, "Ga 4p": {"electrons_per_atom": 2.6, "centre_eV": -2.52, "lower_mark_eV": -6.7, "upper_mark_eV": -0.5}}, "states_at_the_fermi_level_per_eV_per_atom": 0.34, "mean_states_per_eV_per_atom_in_ranges_from_the_fermi_level": {"−1.5 to 0 eV": 0.51, "−0.3 to 0 eV": 0.37, "0 to 0.3 eV": 0.33, "0 to 1.5 eV": 0.3}, "shares_at_the_fermi_level_percent": {"Ga 4p": 42, "La 5d": 36, "La 4f": 5, "Ga 4s": 5, "Ag 4d": 2, "Zn 3d": 1, "the rest": 9}, "states_at_the_fermi_level_per_eV_per_atom_of_its_element": {"La 5d": 0.61, "La 4f": 0.084, "Ag 4d": 0.077, "Zn 3d": 0.014, "Ga 4s": 0.04, "Ga 4p": 0.36}}, "ground_state": {"method": "r²SCAN", "program": "our DFT code", "energy_above_hull_meV_per_atom": 28, "magnetic_order": "none"}, "notes_on_the_results": {"notes": ["Within 1.5 eV of the Fermi level the density of states, per eV and atom and averaged over about 0.1 eV, is highest (0.68) at −0.80 eV. It stays above half of that from −2.12 to −0.03 eV, which reaches beyond those 1.5 eV. Within 1.5 eV of the Fermi level it is lowest (0.11) at +1.00 eV."]}, "run_times": {"this_property": ["Our DFT code, r²SCAN single point with density of states (10 atoms, 256 k-points, 1,575-point k-mesh for the density of states): 27 s on 16 vCPUs (AMD EPYC)."]}}